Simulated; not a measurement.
{"formula": "C6H14N8O4", "space_group": "P2_1/c", "property": "spin–orbit splittings at the band edges", "method": {"name": "r²SCAN with spin–orbit coupling", "program": "dft", "known_error": "In our tests on 11 semiconductors with no atom heavier than tellurium, r²SCAN's split-off energies were typically 5% under the measured ones (in Carrier and Wei, arXiv:cond-mat/0403409), while its gaps are usually too narrow, and its spin splittings have had only one test against measurement (Sakano et al., arXiv:1205.3005)."}, "notes": ["The bands, and so the gap, were made self-consistent with spin–orbit coupling, with no atom moved.", "The crystal has an inversion, which with time reversal keeps every level twofold, so no band's spins are split.", "Coordinates of k are in the reciprocal axes of the conventional cell.", "The remaining notes are on the crystal's structure and ground state.", "In a crystal of molecules, the gap in r²SCAN+rVV10 was typically 35 to 45% narrower than by G₀W₀ in our tests."], "caution": "The crystal's structure or ground state is in some doubt; see the notes after the results.", "structure": {"cell": {"a": 3.693, "b": 11.872, "c": 12.836, "beta": 107.19}, "sites": [["C", "4e", 0.042, 0.0769, 0.4665], ["C", "4e", 0.0561, 0.5417, 0.9356], ["C", "4e", 0.2642, 0.1158, 0.1556], ["H", "4e", 0.0233, 0.2651, 0.1758], ["H", "4e", 0.1327, 0.1745, 0.2903], ["H", "4e", 0.2106, 0.2158, 0.0205], ["H", "4e", 0.3035, 0.5093, 0.7693], ["H", "4e", 0.264, 0.1031, 0.8043], ["H", "4e", 0.3779, 0.0793, 0.0144], ["H", "4e", 0.3012, 0.6287, 0.6202], ["O", "4e", 0.0944, 0.1694, 0.4265], ["O", "4e", 0.1271, 0.9077, 0.358], ["N", "4e", 0.1427, 0.1921, 0.2129], ["N", "4e", 0.2694, 0.1372, 0.0547], ["N", "4e", 0.3839, 0.4838, 0.7026], ["N", "4e", 0.5034, 0.5675, 0.6427]], "relaxed_in": "r²SCAN+rVV10", "starting_structure": "a measured one from the Crystallography Open Database"}, "values": {"r²SCAN_gap_without_the_coupling_eV": 3.09, "r²SCAN_gap_with_the_coupling_eV": 3.09, "valence_top_at": "zone-boundary point k = (0.5, 0, −1)", "conduction_bottom_at": "Γ", "valence_spin_splitting_meV": 0, "valence_spin_splitting_coefficient_α_eV_Å": 0, "conduction_spin_splitting_meV": 0, "conduction_spin_splitting_coefficient_α_eV_Å": 0}, "ground_state": {"method": "r²SCAN+rVV10", "program": "dft", "energy_above_hull_meV_per_atom": 181, "magnetic_order": "none"}, "notes_on_the_results": {"notes": ["Without the coupling, neither edge is a threefold level that lies clear of the other bands, so no split-off energy is given.", "The remaining notes are on the crystal's structure and ground state.", "Its volume ends 7% smaller and its cell's a ends 10% shorter than in the measured structure from which it began. The calculation leaves out thermal and zero-point expansion."]}, "run_times": {"this_property": ["r²SCAN single point, 2 runs (64 atoms): 7 s (20 k-points) and 16 s (90 k-points) on 16 vCPUs (AMD EPYC).", "r²SCAN single point with band energies, 3 runs (64 atoms, 20 k-points): from 11 s (bands at 40 k-points) to 22 s (bands at 75 k-points) on 16 vCPUs (AMD EPYC), summing to 45 s.", "r²SCAN+SOC single point with band energies (64 atoms, 20 k-points, with a search for the band edges over many further k-points): 26 s on 16 vCPUs (AMD EPYC).", "Together these used 25 vCPU-minutes."]}}